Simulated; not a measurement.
{"formula": "Ca2MgAu3", "space_group": "P-3m1", "property": "relaxed structure and formation energy", "method": {"name": "r²SCAN", "program": "dft", "known_error": "On alloys and other crystals with few anions or none in our tests, it missed measured formation enthalpies by 0.05 eV per atom and volumes by 1.5% on average. Its competing phases and elements may have used any of our builds. Put on one zero, their energies agreed within 0.13 meV per atom in nine of ten, but about one magnetic run in fifty ended in another state."}, "notes": ["A learned potential took the relaxation's first steps, and DFT finished it. No distortion of lower symmetry was looked for, except any that an order of spins or orbitals brings, so the crystal may be unstable against one.", "The values with spin–orbit coupling rest on a further run, with no atom moved. All the others leave it out.", "The hull is built from a list of measured and predicted phases of these elements, in the same method. Most of those were relaxed by a learned potential and then loosely by DFT, which in a few left the potential's cell as it was.", "In our tests the cohesive energies of 22 transition metals missed by 0.4 eV per atom on average, and a compound carries its elements' errors in proportion.", "The states at the Fermi level are averaged over about 0.1 eV.", "A label such as Ca1 counts that element's sites, in the structure's order.", "The formation energy is relative to fcc Ca, hcp Mg and fcc Au.", "Our list of phases has no other structure of this formula, so none was compared."], "structure": {"cell": {"a": 4.993, "c": 12.059}, "sites": [["Ca", "1a", 0, 0, 0], ["Ca", "1b", 0, 0, 0.5], ["Ca", "2d", "1/3", "2/3", 0.1781], ["Mg", "2d", "1/3", "2/3", 0.6628], ["Au", "2c", 0, 0, 0.2539], ["Au", "2d", "1/3", "2/3", 0.4263], ["Au", "2d", "1/3", "2/3", 0.9043]], "relaxed_in": "r²SCAN", "before_relaxation": {"source": "a calculated one from the Alexandria database", "space_group": "P-3m1", "cell": {"a": 5.047, "c": 12.121}, "sites": [["Ca", "1a", 0, 0, 0], ["Ca", "1b", 0, 0, 0.5], ["Ca", "2d", "1/3", "2/3", 0.1779], ["Mg", "2d", "1/3", "2/3", 0.664], ["Au", "2c", 0, 0, 0.254], ["Au", "2d", "1/3", "2/3", 0.4281], ["Au", "2d", "1/3", "2/3", 0.9075]]}}, "values": {"formation_energy_eV_per_atom": -0.722, "energy_above_hull_meV_per_atom": 50, "cohesive_energy_eV_per_atom": 3.41, "band_gap_eV": 0.0, "states_at_fermi_level_per_eV_per_atom": 0.51, "unenhanced_sommerfeld_coefficient_mJ_per_K2_per_mol_of_atoms": 1.2, "density_g_per_cm3": 8.87, "volume_Å3_per_atom": 21.69, "magnetic_order": "none", "formation_energy_with_spin_orbit_eV_per_atom": -0.725, "band_gap_with_spin_orbit_eV": 0.0, "states_at_fermi_level_with_spin_orbit_per_eV_per_atom": 0.45, "dimensions_of_bonding": 3, "is_polar": false, "nearest_neighbours_Å": {"Mg–Au": 2.85, "Ca–Au": 2.97}, "neighbours": {"Ca1": "8 Au (2 at 3.06 and 6 at 3.11 Å) and 6 Ca at 3.59 Å", "Ca2": "8 Au (2 at 2.97 and 6 at 3.02 Å) and 6 Mg at 3.49 Å", "Ca3": "8 Au at 2.99 to 3.30 Å, 3 Mg at 3.46 Å and 3 Ca at 3.59 Å", "Mg": "8 Au at 2.85 to 3.08 Å and 6 Ca (3 at 3.46 and 3 at 3.49 Å)", "Au1": "5 Ca (1 at 2.97, 3 at 3.02 and 1 at 3.06 Å), 3 Mg at 3.05 Å and 6 Au (3 at 3.46 and 3 at 3.55 Å)", "Au2": "4 Mg (1 at 2.85 and 3 at 3.08 Å), 4 Ca (1 at 2.99 and 3 at 3.02 Å) and 3 Au at 3.39 Å", "Au3": "1 Mg at 2.91 Å, 7 Ca (3 at 3.05, 3 at 3.11 and 1 at 3.30 Å) and 3 Au at 3.46 Å"}, "lowest_mixture_of_other_formulas": [{"formula": "CaAu", "space_group": "P2_1/m", "share_of_atoms": 0.667, "formation_energy_eV_per_atom": -0.853, "structure_is_by_analogy": true}, {"formula": "MgAu", "space_group": "Pm-3m", "share_of_atoms": 0.333, "formation_energy_eV_per_atom": -0.61, "structure_is_from": "the Materials Project"}], "energy_above_that_mixture_meV_per_atom": 50}, "notes_on_the_results": {"notes": ["No lower state came from starting with parallel or opposed spins."]}, "run_times": {"relaxation_and_ground_state": ["The learned potential PET-MAD, first guess at the structure, which DFT may not use (12 atoms): 10 s on 4 vCPUs (Intel Xeon).", "r²SCAN single point, 9 runs (12 atoms): from 11 s (144 k-points, light settings) to 27 s (400 k-points) on 4 vCPUs, summing to 2.5 min.", "r²SCAN single point, 2 runs (24 atoms, 72 k-points, spin-polarised, light settings): 26 to 27 s each on 16 vCPUs (AMD EPYC).", "r²SCAN relaxation (12 atoms, 144 k-points, 5 steps): 7 s on 16 vCPUs (AMD EPYC).", "r²SCAN single point with band energies (12 atoms, 243 k-points, bands at 110 k-points): 14 s on 16 vCPUs (AMD EPYC).", "r²SCAN single point with density of states (12 atoms, 72 k-points, 576-point k-mesh for the density of states): 10 s on 16 vCPUs (AMD EPYC).", "r²SCAN+SOC single point with density of states (12 atoms, 72 k-points, 576-point k-mesh for the density of states): 33 s on 16 vCPUs (AMD EPYC).", "Together these used 42 vCPU-minutes."]}}